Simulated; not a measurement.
{"formula": "BaB2Se4", "space_group": "Cc", "property": "point defect", "of": {"defect": "interstitial H"}, "method": {"name": "DD-RSH-CAM supercell at one k-point, with the atoms held where r²SCAN+rVV10 left them after a search in PBEsol, and corrected for its size", "program": "VASP 6.6.1, with our DFT code for the band gap and the permittivities, and pydefect 0.10.1 for the correction", "known_error": "Hydrogen's levels were 0.13 eV from measured ones on average in eight semiconductors."}, "notes": ["Charges from +1 to −1 were calculated, in a supercell of 56 atoms whose images lie 11.7 Å apart. There, at one mean-value k-point, away from Γ, VASP relaxed eleven defect structures with PBEsol, and then, with r²SCAN+rVV10, the best at each charge that the defect held. A relaxation stops, often at its first step in the second functional, once it is predicted to gain under 4 meV more in the first or 8 meV in the second, and that gain is counted. One that runs out of steps may have up to 50 meV left. The size correction (after Kumagai and Oba) uses a static permittivity of 9.0 to 10.7 by axis.", "VASP then ran DD-RSH-CAM on four of the defect's structures and on the perfect cell, with the atoms held. Those are the states that were stable in r²SCAN or might become so, and the hybrid hasn't tested any other charge. The valence-band top is the perfect cell's highest level, moved by r²SCAN's step from its k-point to the true top, and the gap of 3.4 eV is DD-RSH-CAM's by our DFT code. DD-RSH-CAM's share of exact exchange falls from 100% at short range to 18% at long range, which is the inverse of the crystal's electronic permittivity, and is half way between at 0.4 Å.", "Only its likeliest places were calculated, so a lower one may have been missed. Only the nearest neighbours are listed, so longer bonds may be left out.", "The remaining notes are on the crystal's structure and ground state.", "The gap in r²SCAN+rVV10 is typically 20 to 30% too narrow, by our tests."], "structure": {"cell": {"a": 6.927, "b": 16.517, "c": 6.38, "beta": 112.34}, "sites": [["Ba", "4a", 0, 0.1556, 0], ["B", "4a", 0.0821, 0.4798, 0.9101], ["B", "4a", 0.3109, 0.1352, 0.588], ["Se", "4a", 0.105, 0.2191, 0.5301], ["Se", "4a", 0.2712, 0.4854, 0.7311], ["Se", "4a", 0.3088, 0.0475, 0.7906], ["Se", "4a", 0.4904, 0.1399, 0.4133]], "relaxed_in": "r²SCAN+rVV10", "starting_structure": "a guess, made by putting other elements into another crystal's structure, and relaxing or resizing it with learned potentials"}, "values": {"host_band_gap_eV": 3.44, "stable_charges": [1, -1], "transition_levels": [{"charges": "+1/-1", "above_valence_band_eV": 1.42, "below_conduction_band_eV": 2.02}]}, "ground_state": {"method": "r²SCAN+rVV10", "program": "our DFT code", "energy_above_hull_meV_per_atom": 0, "magnetic_order": "none"}, "notes_on_the_results": {"notes": ["As the Fermi level rises through the gap, the defect's charge goes from +1 to −1. (+1/−1) lies 1.42 eV above the valence-band top and 2.02 eV below the conduction-band bottom. It takes more than one electron at once (negative U), and there the charge 0 lies 0.47 eV higher.", "Counting from the valence-band top, the study from r²SCAN+rVV10's energies, in HSE06's gap of 2.9 eV, has (+1/−1) at 1.02 eV. That puts (+1/−1) 1.91 eV below HSE06's conduction-band bottom.", "At a charge of +1, it has 1 Se at 1.47 Å. At a charge of −1, it has 1 B at 1.21 Å."]}, "run_times": {"this_property": ["Our DFT code, r²SCAN DFPT permittivity and Born charges with their ground state (14 atoms, 48 k-points, further k-points of its own for the field's response): 35 s on 16 vCPUs (AMD EPYC).", "Our DFT code, RPA@r²SCAN dielectric matrix at one q-point with its ground state (14 atoms, 3 k-points, 1,408 empty bands, 150 eV screening cutoff): 54 s on 16 vCPUs (AMD EPYC).", "Our DFT code, DD-RSH-CAM single point (14 atoms, 32 k-points): 2.8 min on 16 vCPUs (AMD EPYC).", "Our DFT code, DD-RSH-CAM's screened stand-in single point with band energies (14 atoms, 32 k-points, bands at 3 k-points): 3.5 min on 16 vCPUs (AMD EPYC).", "Our DFT code, r²SCAN single point, 2 runs (14 atoms): 16 s (32 k-points) and 33 s (120 k-points) on 4 vCPUs (AMD EPYC).", "Our DFT code, r²SCAN single point with band energies (14 atoms, 32 k-points, bands at 80 k-points): 21 s on 16 vCPUs (AMD EPYC).", "Our DFT code, r²SCAN single point with band energies, 2 runs (14 atoms, 32 k-points): 22 s (bands at 15 k-points) and 26 s (bands at 25 k-points) on 4 vCPUs (AMD EPYC).", "Our DFT code, HSE06 single point with band energies (14 atoms, 32 k-points, bands at 3 k-points): 2.9 min on 16 vCPUs (AMD EPYC).", "Our DFT code, r²SCAN single point with band energies (14 atoms, 60 k-points, bands at 4 k-points): 22 s on 4 vCPUs (AMD EPYC).", "Our DFT code, r²SCAN DFPT Γ-point phonons, permittivity and Born charges with their ground state (14 atoms, 48 k-points, further k-points of its own for the field's response): 75 s on 16 vCPUs (AMD EPYC).", "pydefect, finite-size charge corrections, 22 runs: 2 to 3 s each on 4 vCPUs, summing to 47 s.", "Its runs, timed or not, include those on the perfect crystal, and the semilocal search for the defect's structures."]}}